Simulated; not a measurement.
{"formula": "Na2Y(CO3)2(OH)", "space_group": "C2/c", "property": "effective masses", "method": {"name": "r²SCAN+rVV10 without spin–orbit coupling or phonons, as the bare bands' conductivity masses, averaged over each edge's carriers at 300 K", "program": "The DFT code and BoltzTraP2 26.3.1", "known_error": "We have no test on bands as narrow as its holes', whose masses depend strongly on the functional, and whose real carriers often hop as small polarons, while in our tests the electrons' masses of 12 semiconductors were 8% off HSE06's."}, "notes": ["A carrier's mass is the harmonic mean over directions.", "The distance to the next band is the least at one k-point, among the states within 0.1 eV of the edge.", "A density-of-states mass gives the effective density of states at 300 K, and can lie under the conductivity mass where a band isn't parabolic.", "Values are capped at 50 mₑ. A heavier mass is only rough, and the interpolation's noise can make it far too light.", "Coordinates of k are in the reciprocal axes of the conventional cell.", "The remaining notes are on the crystal's structure and ground state.", "The gap in r²SCAN+rVV10 is typically 20 to 30% too narrow, by our tests."], "values": {"electron_mass_mₑ": 2.1, "electron_masses_by_direction_mₑ": {"at 9° from c": 1.3, "at 9° from the normal to the bc plane": 2.3, "along b": 3.6}, "electron_density_of_states_mass_mₑ": 1.6, "effective_density_of_conduction_states_at_300_K_per_cm3": 4.9e+19, "conduction_bottom_at": "Γ", "distance_to_the_next_conduction_band_eV": 0.23, "hole_mass_mₑ": 43, "hole_masses_by_direction_mₑ": {"along b": 17, "along a": "over 50", "normal to the ab plane": "over 50"}, "hole_density_of_states_mass_mₑ": 21, "effective_density_of_valence_states_at_300_K_per_cm3": 2.5e+21, "valence_top_at": "zone-boundary point k = (0.5, 0.5, −0.5)", "distance_to_the_next_valence_band_eV": 0.0}, "structure": {"cell": {"a": 17.3, "b": 6.081, "c": 11.176, "beta": 95.74}, "sites": [["Na", "8f", 0.11, 0.1043, 0.381], ["Na", "8f", 0.2345, 0.0907, 0.1422], ["Y", "8f", 0.0619, 0.3407, 0.6311], ["H", "8f", 0.1014, 0.3347, 0.8817], ["C", "8f", 0.0659, 0.2042, 0.1163], ["C", "8f", 0.2104, 0.4269, 0.5781], ["O", "8f", 0.0057, 0.313, 0.0689], ["O", "8f", 0.0625, 0.2605, 0.8274], ["O", "8f", 0.0819, 0.0135, 0.0798], ["O", "8f", 0.1092, 0.3005, 0.2002], ["O", "8f", 0.152, 0.4339, 0.4937], ["O", "8f", 0.2004, 0.3075, 0.6716], ["O", "8f", 0.2285, 0.0361, 0.9311]], "relaxed_in": "r²SCAN+rVV10", "starting_structure": "a calculated one from the Materials Project"}, "ground_state": {"method": "r²SCAN+rVV10", "program": "dft", "energy_above_hull_meV_per_atom": 6, "magnetic_order": "none"}, "notes_on_the_results": {"notes": ["Holes, whose edge lies at the zone-boundary point k = (0.5, 0.5, −0.5): 17.3 mₑ along b, 100 along a and 720 normal to the ab plane, with a harmonic mean of 43.3. Their density-of-states mass, with all bands and valleys, is 21.4 mₑ. At the edge's own wavevector, the next band lies 0.01 eV lower. Among the states within 0.1 eV of the edge, that vertical distance falls to zero."]}, "run_times": {"this_property": ["r²SCAN+rVV10 single point with band energies, 5 runs (52 atoms, 16 k-points): from 18 s (bands at 35 k-points) to 2.1 min (bands at 320 k-points) on 16 vCPUs (AMD EPYC), summing to 5.5 min.", "BoltzTraP2, band interpolation and Boltzmann transport (52 atoms, 7 bands, 438 irreducible k-points): 4 s on 4 vCPUs (AMD EPYC).", "Together these used 89 vCPU-minutes."]}}